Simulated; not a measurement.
{"series": "MoOCl4* + H* → MoOCl3* + HCl* on Mo₃Si(110)", "what_changes": "the layer that covers the face", "about": "These values are gathered from the members' own records, and the series may have further members that aren't given here. A pair of members is compared in the methods that have both. The methods disagree on it if two put it in opposite orders, each by more than any stated margin, and it's otherwise too close to tell if one is within that margin. Signs are counted likewise. A percentage is null where the mean size is within the margin. Agreement between methods doesn't show that they're right.", "quantities": [{"quantity": "the top above the reactants, in eV", "methods_and_checks": ["Plane-wave PAW DFT. rev-vdW-DF2 made the structures and vibrations, from starts that learned potentials proposed, and r²SCAN+rVV10, optB88-vdW and RPBE are single points on those structures. optB88-vdW is close kin to rev-vdW-DF2, so their agreement shows little. RPBE has no dispersion, so it binds large fragments too weakly, to the slab and to each other. A star marks what is adsorbed. Energies are electronic, with no zero-point energy unless they say so. PET-MAD ran with D3 dispersion. A covered cell keeps its whole layer, and no barrier to getting through that is counted. Against 15 barriers of small molecules on Ru, Rh, Ir and NiAl, derived from measurements (three are those of functionals that match molecular beams, one of them RPBE), the mean absolute error was 0.41 eV (46% of the mean size) in rev-vdW-DF2, 0.50 (55%) in r²SCAN+rVV10, 0.35 (39%) in optB88-vdW and 0.16 (18%) in RPBE. On average rev-vdW-DF2 put the 7 from the gas 0.56 eV (77%) too low, the 5 splittings on the surface 0.29 eV (31%) too low and the 3 recombinations 0.28 eV (22%) too high. In rev-vdW-DF2, 29 differences between them of over 0.2 eV (0.87 on average) were 58% off, and 86% had the right sign. So rev-vdW-DF2 missed our pass mark (0.2 eV and 25%, with differences under 50% off and 85% right in sign). RPBE met it. Trends between faces are barely tested. No measured case had a halogen, a precursor or a large ligand, or was on Mo or a silicide. That check is of clean faces. Among spectators only two values were checked, water's binding among O on Ru and CO's barrier to burning among O on Rh (with 0.44 of a layer, against the measured 0.5), and the mean absolute error was 0.18 eV (20% of the mean size) in rev-vdW-DF2, 0.33 (37%) in r²SCAN+rVV10, 0.18 (21%) in optB88-vdW and 0.27 (30%) in RPBE. These are too few for a pass."], "members": [{"member": "none", "rev-vdW-DF2": 1.03, "r²SCAN+rVV10": 1.12, "optB88-vdW": 0.95, "RPBE": 0.85}, {"member": "H*, 20 in the cell, or 14.8 a nm²", "note": "Its own record lists doubts. ", "rev-vdW-DF2": 1.95, "r²SCAN+rVV10": 2.09, "optB88-vdW": 1.97, "RPBE": 1.69}], "agreement": {"margin": 0.05, "all methods but RPBE": {"on_each_member's_sign": {"agree": 2, "disagree": 0}, "on_each_pair's_order": {"agree": 1, "disagree": 0}}, "all methods": {"on_each_member's_sign": {"agree": 2, "disagree": 0}, "on_each_pair's_order": {"agree": 1, "disagree": 0}}, "r²SCAN+rVV10 against rev-vdW-DF2": {"on_each_member's_sign": {"agree": 2, "disagree": 0}, "on_each_pair's_order": {"agree": 1, "disagree": 0}, "mean_difference": 0.115, "mean_absolute_difference_as_percent_of_the_mean_size": 7.7, "mean_absolute_difference_in_changes_between_members_as_percent_of_their_mean_size": 5.4}, "optB88-vdW against rev-vdW-DF2": {"on_each_member's_sign": {"agree": 2, "disagree": 0}, "on_each_pair's_order": {"agree": 1, "disagree": 0}, "mean_difference": -0.03, "mean_absolute_difference_as_percent_of_the_mean_size": 3.4, "mean_absolute_difference_in_changes_between_members_as_percent_of_their_mean_size": 10.9}, "RPBE against rev-vdW-DF2": {"on_each_member's_sign": {"agree": 2, "disagree": 0}, "on_each_pair's_order": {"agree": 1, "disagree": 0}, "mean_difference": -0.22, "mean_absolute_difference_as_percent_of_the_mean_size": 14.8, "mean_absolute_difference_in_changes_between_members_as_percent_of_their_mean_size": 8.7}}}]}